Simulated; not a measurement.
{"formula": "NaCu(SO4)F", "space_group": "C2/c", "property": "lattice thermal conductivity", "of": {"temperature_K": 300}, "method": {"name": "the phonons' Boltzmann equation with three-phonon, four-phonon and isotope scattering but none by spins, and wave-like tunnelling between branches, on forces from r²SCAN", "program": "The DFT code, phono3py 4.13 and FourPhonon 1.3, with our own scripts for the force constants", "known_error": "In our tests near 300 K, some in PBEsol, crystals that were too anharmonic for this method or had imaginary modes came out at 0.3 to 4 times the measured value."}, "notes": ["The crystal is taken as perfectly ordered, and any mixing of its elements on one kind of site, as in a solid solution, would usually lower the conductivity, and greatly if their masses differ widely.", "The forces are those of the antiferromagnetic state that was calculated, at 0 K. Heat that the spins carry is left out, and so is their scattering of phonons. That scattering would lower the lattice's part, above all where the spins are disordered. In our test at 300 K, MnF₂, MnO and MnTe, and NiO and Fe₂O₃ with a U, came out at 0.7 to 1.4 times their measured conductivities, but Cr₂O₃ at 3.4 times.", "Wavevectors q are in the reciprocal axes of the conventional cell. After ≡ comes the shortest equivalent one.", "The remaining notes are on the crystal's structure and ground state.", "r²SCAN can choose the wrong magnetic order, or give one to a crystal that really has none."], "caution": "Some of these results are doubtful; see the notes after them.", "structure": {"cell": {"a": 6.784, "b": 8.517, "c": 6.839, "beta": 109.41}, "sites": [["Na", "4e", 0, 0.3508, 0.25], ["Cu", "4a", 0, 0, 0], ["S", "4e", 0, 0.6985, 0.25], ["O", "8f", 0.1148, 0.1982, 0.6453], ["O", "8f", 0.1488, 0.4006, 0.9059], ["F", "4e", 0, 0.0926, 0.25]], "relaxed_in": "r²SCAN", "starting_structure": "a calculated one from the Materials Project"}, "values": {"conductivity_W_per_m_K": null}, "ground_state": {"method": "r²SCAN", "program": "dft", "energy_above_hull_meV_per_atom": 0, "magnetic_order": "antiferromagnetic"}, "notes_on_the_results": {"notes": ["The conductivity isn't settled, since the calculation gives its phonons a mean width of 13.5% of their frequencies, which is too wide for the method, whose limit is 8%. That width may be the method's error, since the crystal has stiff bonds, with phonons up to 1214 cm⁻¹, and where such bonds swing, as in a molecular ion, this method can overstate four-phonon scattering. Without four-phonon scattering, whose calculated rates are unsure once they are so high, the mean width would be 6.2%. The fitted force constants give no imaginary phonon.", "The solution itself came to 1.02 W/(m K), as a mean over directions. That and the figures below may be far off, and count as no values. In our tests, crystals that were too anharmonic mostly came out at 0.4 to 0.9 times their measured conductivities, but CuI at 4 times. The force constants were fitted to the forces in 86 randomly displaced supercells, with Born charges found by perturbation theory with PBEsol+U, on the crystal as relaxed in that, with a U of 7 eV on Cu.", "By direction, the solution came to 0.67 W/(m K) along a, 1.11 along b and 1.30 along c, and its principal values are 0.64, 1.11 and 1.31. The lowest lies 6° from the normal to b and c.", "The heat capacity is 2.53 MJ/(m³ K). In displacements as large as classical thermal motion's, the cubic forces are 15% of the harmonic ones. The strongest bonds set that figure, which says little of a loosely held atom. Over all the modes, most of which carry little heat, the phonons' widths are on average 13.5% of their frequencies, and would be 6.2% without four-phonon scattering. Four-phonon collisions make 35% of the scattering of those that carry the heat.", "Half of the heat is carried by phonons below 127 cm⁻¹, and nine tenths below 486, in a spectrum that reaches 1214 and whose widest gap runs from 645 to 955. Half is carried by free paths of over 0.87 nm, in modes that hold 6.7% of the heat capacity. Half is carried by phonons that are faster than 1.9 km/s, and half by those that live longer than 0.51 ps. These medians follow whichever modes still carry the heat, so more scattering can raise them. Those figures are of the mean over directions. In the worst one, half of the heat is carried by modes that hold 0.74% of the heat capacity, and the carriers' velocities have a median component that way of 1.5 km/s, and their lifetimes a median of 0.71 ps. In the best, those are 5.8%, 1.5 km/s and 0.47 ps.", "By frequency, in steps of 100 cm⁻¹ from zero, the shares of the heat are 41, 27, 14, 4, 6 and 5%, with 4% above 600. By branch, counted from the lowest at each wavevector, the first 6 carry 11, 8, 4, 4, 11 and 4%, and the other 42 together 59%.", "These are the 8 modes with the largest shares of the heat on this mesh of 490 wavevectors, each with its number of equivalent wavevectors, its frequency, speed and lifetime, and their joint share: branch 5 at q = (0, 1/5, 0), ×2, 51 cm⁻¹, 6.2 km/s, 3.2 ps, 4.4%; branch 1 at q = (1/7, 0, 0), ×2, 16 cm⁻¹, 2.6 km/s, 20 ps, 4.2%; branch 2 at q = (0, 1/5, 0), ×2, 19 cm⁻¹, 2.5 km/s, 13 ps, 2.8%; branch 1 at q = (0, 0, 1/7), ×2, 15 cm⁻¹, 2.4 km/s, 12 ps, 2.2%; branch 2 at q = (1/7, 0, 0), ×2, 16 cm⁻¹, 2.2 km/s, 10 ps, 1.5%; branch 1 at q = (1/7, 0, −1/7), ×2, 21 cm⁻¹, 2.4 km/s, 7.9 ps, 1.4%; branch 5 at q = (1/7, 1/5, 0), ×4, 57 cm⁻¹, 4.7 km/s, 0.96 ps, 1.2%; branch 2 at q = (1/7, 1/5, 0), ×4, 33 cm⁻¹, 3.1 km/s, 2.2 ps, 1.2%. The modes nearest Γ also stand for the longer waves that the mesh misses, so their shares, and those of the lowest frequencies, depend on the mesh. The four-phonon rates are sampled at random, so the lifetime and share of a mode that is scattered mostly that way can be far off.", "It would be 51% higher without four-phonon scattering, the same with one isotope of each element, and 1% lower by relaxation times, which treat every collision as resisting the flow. Tunnelling between modes gives 50% of it, or 0.51 W/(m K), which is left out of the shares of the heat above. Our own correction for the longest sound waves, which phono3py's mesh samples poorly, gives 4% of the conductivity. In grains of 100 nm, whose walls scatter every phonon, it is 0.99 W/(m K), or 97% as much. That includes 0.51 W/(m K) of tunnelling, which was calculated again with the walls' scattering added to the modes' widths. Of the heat in those grains, tunnelling aside, half is carried below 137 cm⁻¹ and nine tenths below 487, and the lowest three branches carry 20%. With tunnelling, the conductivity within such a grain is 0.65 W/(m K) along a, 1.07 along b and 1.28 along c. Tunnelling isn't calculated again for the mean values without four-phonon scattering and with one isotope of each element, but is held at 0.51 W/(m K).", "By the fitted force constants, the lowest optical mode at Γ is 42 cm⁻¹, moving the atoms mostly along c, with 86% of its kinetic energy on Na; and the lowest mode of the waves that double the cell, at the zone-boundary point q = (1, 0, 0) ≡ (0, 1, 0), is 36 cm⁻¹, moving the atoms mostly along c, with 90% of its kinetic energy on Na. Under 40 cm⁻¹ the fit can be off by tens of cm⁻¹, and can hide a weak instability. A mode can be low because its atoms are heavy, so these shares needn't show which atom is held most loosely.", "At 300 K its phonons are strongly damped. Heat then also shifts their frequencies, which is left out, and can change the value by a third or more. The widths and the four-phonon share may be too high, and the conductivity too low, since the crystal has stiff bonds, with phonons up to 1214 cm⁻¹, and where such bonds swing, as in a molecular ion, this method can overstate four-phonon scattering.", "A separate calculation of its harmonic spectrum, by frozen waves, found no imaginary mode at its own wavevectors.", "The remaining notes are on the crystal's structure and ground state.", "Without a U, the gap in r²SCAN of a compound with moments on an open d shell can be several times too narrow."]}, "run_times": {"this_property": ["Drawing of randomly displaced supercells: 2 s on 4 vCPUs (AMD EPYC).", "r²SCAN single point, 90 runs (spin-polarised): from 13 s (48 atoms, 9 k-points) to 75 s (80 atoms, 18 k-points) on 16 vCPUs, summing to 39 min.", "PBEsol+U single point, 4 runs (16 atoms, spin-polarised): from 14 s (30 k-points, light settings) to 20 s (63 k-points) on 4 vCPUs (AMD EPYC), summing to 69 s.", "PBEsol+U single point (16 atoms, 245 k-points, spin-polarised): 25 s on 16 vCPUs (AMD EPYC).", "PBEsol+U search for the lowest filling of the orbitals, 2 runs (16 atoms, 18 k-points, spin-polarised, light settings): 12 to 14 s each on 4 vCPUs (AMD EPYC).", "PBEsol+U relaxation (16 atoms, 63 k-points, spin-polarised, 6 steps): 17 s on 16 vCPUs (AMD EPYC).", "PBEsol+U single point with band energies, 3 runs (16 atoms, 245 k-points, spin-polarised): from 18 s (bands at 17 k-points) to 32 s (bands at 185 k-points) on 16 vCPUs (AMD EPYC), summing to 75 s.", "PBEsol+U DFPT permittivity and Born charges with their ground state (16 atoms, 100 k-points, further k-points of its own for the field's response, spin-polarised): 55 s on 16 vCPUs (AMD EPYC).", "phono3py and FourPhonon, phonon Boltzmann transport with three-phonon scattering and randomly sampled four-phonon processes, after a fit of force constants to given forces (16 atoms, 490 three-phonon q-points): 8.2 min on 16 vCPUs (AMD EPYC).", "Together these used 14 vCPU-hours."]}}